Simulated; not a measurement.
{"series": "On fluorides and fluorinated surfaces, AlH(CH₃)₂ hands one H to a metal atom, and leaves with one of the surface's halogen atoms", "what_changes": "the surface", "about": "These values are gathered from the members' own records, and the series may have further members that aren't given here. A pair of members is compared in the methods that have both. The methods disagree on it if two put it in opposite orders, each by more than any stated margin, and it's otherwise too close to tell if one is within that margin. Signs are counted likewise. A percentage is null where the mean size is within the margin. Agreement between methods doesn't show that they're right.", "quantities": [{"quantity": "the barrier from the lowest earlier minimum on the surface to the saddle, in eV", "methods_and_checks": [{"for": ["GaF₃(01-12) at its fivefold site", "HfF₄(100)", "InF₃(01-12)", "LaF₃(0001)", "LiF(100)", "amorphous AlF₃", "amorphous AlOF", "amorphous Al₂O₃ with 7.2 F per nm²", "amorphous HfF₄", "amorphous HfO₂ with 6.7 F per nm²", "fluorinated bixbyite In₂O₃(111), with 3.4 F per nm²", "fluorinated monoclinic HfO₂(-111), with 18.3 F per nm²", "fluorinated monoclinic ZrO₂(-111), with 18.0 F per nm²", "fluorinated wurtzite ZnO(10-10), with 11.9 F per nm²", "fluorinated α-Al₂O₃(0001), with 10.2 F per nm²", "fluorinated α-Al₂O₃(0001), with 15.3 F per nm²", "fluorinated β-Ga₂O₃(010), with 11.6 F per nm²", "α-AlF₃(01-12) at its fivefold site", "α-AlF₃(01-12) at its sixfold site", "α-AlF₃(01-12) with one added AlF₃ unit", "β-ZrF₄(-111)", "β-ZrF₄(100)"], "about": "A model of a step in thermal atomic layer etching. Materials and reagents are varied systematically, so this pair needn't be a known or workable etch. A star marks what is bound to the surface. Each gas is the one written molecule, though some would condense or form dimers, as those of Al and Ga do strongly. Plane-wave PAW DFT on slabs in the DFT code, with no zero-point terms. A learned potential proposed the structures, r²SCAN+rVV10 converged them, and any other method is a single point on those. This sort missed our check against the temperatures at which chlorosilanes begin to exchange Cl for F on fluoride powders, which tests only an order. Over 14 cases, the path's highest point over the free reagent in r²SCAN+rVV10 put 16 of 22 like pairs (73%) in the measured order, where the mark was 75% and chance gives 50%. No other reagent or sort of surface was tested. Si(CH₃)₄, which doesn't react, lay above SiCl₄ on 5 of the 5 fluorides that have both values, where the mark was 5 of 6. No single step's measured barrier was found. RPBE has no dispersion term, so can put a state that dispersion binds, as it does a large adsorbed molecule, far too high. The methods' agreement is therefore also counted without it. A search with twice the effort and another seed led DFT to a highest saddle or a product over 0.1 eV lower in 8 of 28 repeated cases (by up to 1.19 eV), and to another sort of outcome in 3. On bare oxides alone, it found a lower one in 4 of 7. "}, {"for": ["amorphous SiO₂ with 4.1 F per nm²", "α-cristobalite SiO₂(101) with 4.9 F per nm²"], "about": "A model of a step in thermal atomic layer etching. Materials and reagents are varied systematically, so this pair needn't be a known or workable etch. A star marks what is bound to the surface. Each gas is the one written molecule, though some would condense or form dimers, as those of Al and Ga do strongly. Plane-wave PAW DFT on slabs in the DFT code, with no zero-point terms. A learned potential proposed the structures, r²SCAN+rVV10 converged them, and any other method is a single point on those. This sort missed our check against the temperatures at which chlorosilanes begin to exchange Cl for F on fluoride powders, which tests only an order. Over 14 cases, the path's highest point over the free reagent in r²SCAN+rVV10 put 16 of 22 like pairs (73%) in the measured order, where the mark was 75% and chance gives 50%. No other reagent or sort of surface was tested. Si(CH₃)₄, which doesn't react, lay above SiCl₄ on 5 of the 5 fluorides that have both values, where the mark was 5 of 6. No single step's measured barrier was found. RPBE has no dispersion term, so can put a state that dispersion binds, as it does a large adsorbed molecule, far too high. The methods' agreement is therefore also counted without it. A value “on a cluster” is a hybrid's on the slab, corrected to the named method on a cluster that is cut from it, and so isn't independent of that hybrid's. A search with twice the effort and another seed led DFT to a highest saddle or a product over 0.1 eV lower in 8 of 28 repeated cases (by up to 1.19 eV), and to another sort of outcome in 3. On bare oxides alone, it found a lower one in 4 of 7. "}], "members": [{"member": "GaF₃(01-12) at its fivefold site", "note": "F* + AlH(CH₃)₂ → H* + AlF(CH₃)₂. Al goes to a bridging F of the same Ga atom. Another pose relaxed to a reacted state, so there may be an easier way. In r²SCAN+rVV10 this path's own products lie 2.3 eV above the saddle. Its path's highest saddle is another motion's."}, {"member": "HfF₄(100)", "note": "F* + AlH(CH₃)₂ → H* + AlF(CH₃)₂. Al goes to a terminal F of the same Hf atom. The Al–F bond is already made at the path's start, and its forming may have a barrier. In r²SCAN+rVV10 this path's own products lie 1.8 eV above the saddle.", "r²SCAN+rVV10": 0.6, "HSE06-D3(BJ)": 0.61, "rev-vdW-DF2": 0.54, "RPBE": 0.51, "ωB97M-V": 0.45}, {"member": "InF₃(01-12)", "note": "F* + AlH(CH₃)₂ → H* + AlF(CH₃)₂. Al goes to a bridging F of the same In atom. A path with no barrier was found."}, {"member": "LaF₃(0001)", "note": "F* + AlH(CH₃)₂ → H* + AlF(CH₃)₂. Al goes to a bridging F of the same La atom. In r²SCAN+rVV10 this path's own products lie 1.5 eV above the saddle. At the path's start the Al has already drawn F98 2.4 Å from its site on the reacting atom, and the H has taken that site. That move's saddle wasn't sought. At the given saddle the Al takes a second F, after which it lets go of the H.", "r²SCAN+rVV10": 0.8, "HSE06-D3(BJ)": 0.76, "rev-vdW-DF2": 0.75, "RPBE": 0.68, "ωB97M-V": 0.8}, {"member": "LiF(100)", "note": "F* + AlH(CH₃)₂ → H* + AlF(CH₃)₂. Al goes to a bridging F that isn't bonded to that Li atom. Once the gas had left, the ligand moved to another atom. The path rises with no saddle."}, {"member": "amorphous AlF₃", "note": "F* + AlH(CH₃)₂ → H* + AlF(CH₃)₂. Al goes to a terminal F of the same Al atom. The Al–F bond is already made at the path's start, and its forming may have a barrier. In r²SCAN+rVV10 this path's own products lie 0.9 eV above the saddle. No path was converged up to one of its minima, so a higher saddle may lie there. Its own record lists a doubt. It counts from the gas bound at another site.", "r²SCAN+rVV10": 0.97, "HSE06-D3(BJ)": 0.98, "rev-vdW-DF2": 0.84, "RPBE": 0.74, "ωB97M-V": 0.87}, {"member": "amorphous AlOF", "note": "F* + AlH(CH₃)₂ → H* + AlF(CH₃)₂. Al goes to a bridging F of the same Al atom. In r²SCAN+rVV10 this path's own products lie 0.5 eV above the saddle. No path was converged up to one of its minima, so a higher saddle may lie there. In r²SCAN+rVV10 another proposed path, which wasn't followed, has a saddle 0.8 eV lower. Once the gas had left, the ligand moved to another atom. Its path's highest saddle is another motion's."}, {"member": "amorphous Al₂O₃ with 7.2 F per nm²", "note": "F* + AlH(CH₃)₂ → H* + AlF(CH₃)₂. Al goes to a terminal F of the same Al atom. It's on the prepared surface, which can rebuild to a lower form. The path rises with no saddle."}, {"member": "amorphous HfF₄", "note": "No reliable value was found."}, {"member": "amorphous HfO₂ with 6.7 F per nm²", "note": "F* + AlH(CH₃)₂ → H* + AlF(CH₃)₂. Al goes to a terminal F of the same Hf atom. In r²SCAN+rVV10 this path's own products lie 1.3 eV above the saddle. No path was converged up to one of its minima, so a higher saddle may lie there. The whole face can rebuild to a lower form. Its starting surface lies 0.2 eV above its lowest form. Its own record lists a doubt. It counts from the gas bound at another site.", "r²SCAN+rVV10": 0.93, "HSE06-D3(BJ)": 1.01, "rev-vdW-DF2": 0.89, "RPBE": 0.72, "ωB97M-V": 0.93}, {"member": "amorphous SiO₂ with 4.1 F per nm²", "note": "F* + AlH(CH₃)₂ → H* + AlF(CH₃)₂. Al goes to a terminal F of the same Si atom. The Al–F bond is already made at the path's start, and its forming may have a barrier. It's on the prepared surface, which can rebuild to a lower form. Its own record lists a doubt.", "CCSD(T) on a cluster": 0.53, "HSE06-D3(BJ)": 0.4, "rev-vdW-DF2": 0.34, "RPBE": 0.12, "ωB97M-V": 0.47}, {"member": "fluorinated bixbyite In₂O₃(111), with 3.4 F per nm²", "note": "F* + AlH(CH₃)₂ → H* + AlF(CH₃)₂. Al goes to a bridging F of the same In atom. In r²SCAN+rVV10 this path's own products lie 0.9 eV above the saddle. No path was converged up to one of its minima, so a higher saddle may lie there. In r²SCAN+rVV10 another proposed path, which wasn't followed, has a saddle 0.4 eV lower. Its own record lists a doubt. It counts from the gas bound at another site.", "HSE06-D3(BJ)": 1.2, "rev-vdW-DF2": 1.05, "RPBE": 1.01, "ωB97M-V": 1.19}, {"member": "fluorinated monoclinic HfO₂(-111), with 18.3 F per nm²", "note": "F* + AlH(CH₃)₂ → H* + AlF(CH₃)₂. Al goes to a bridging F that isn't bonded to that Hf atom. In r²SCAN+rVV10 this path's own products lie 0.7 eV above the saddle. DFT also followed a path whose top lies 0.23 eV lower. In r²SCAN+rVV10 another proposed path, which wasn't followed, has a saddle 0.5 eV lower. It's on the prepared surface, which can rebuild to a lower form. Its own record lists a doubt.", "r²SCAN+rVV10": 1.1, "HSE06-D3(BJ)": 1.08, "rev-vdW-DF2": 1.03, "RPBE": 1.13, "ωB97M-V": 1.07}, {"member": "fluorinated monoclinic ZrO₂(-111), with 18.0 F per nm²", "note": "F* + AlH(CH₃)₂ → H* + AlF(CH₃)₂. Al goes to a terminal F that isn't bonded to that Zr atom. The Al–F bond is already made at the path's start, and its forming may have a barrier. The path starts after a move of one of the surface's F, whose barrier is unknown. In r²SCAN+rVV10 this path's own products lie 1.6 eV above the saddle. No path was converged up to one of its minima, so a higher saddle may lie there. In r²SCAN+rVV10 another proposed path, which the kept run didn't follow, has a saddle 0.3 eV lower. It's on the prepared surface, which can rebuild to a lower form. Its own record lists a doubt. Its saddle is very loose, or another motion's.", "r²SCAN+rVV10": 0.82, "HSE06-D3(BJ)": 0.73, "rev-vdW-DF2": 0.67, "RPBE": 0.45, "ωB97M-V": 0.81}, {"member": "fluorinated wurtzite ZnO(10-10), with 11.9 F per nm²", "note": "F* + AlH(CH₃)₂ → H* + AlF(CH₃)₂. Al goes to a bridging F that isn't bonded to that Zn atom. In r²SCAN+rVV10 this path's own products lie 0.9 eV above the saddle. It's on the prepared surface, which can rebuild to a lower form. Its own record lists a doubt.", "r²SCAN+rVV10": 0.52, "HSE06-D3(BJ)": 0.57, "rev-vdW-DF2": 0.41, "RPBE": 0.36}, {"member": "fluorinated α-Al₂O₃(0001), with 10.2 F per nm²", "note": "F* + AlH(CH₃)₂ → H* + AlF(CH₃)₂. Al goes to a terminal F of the same Al atom. The Al–F bond is already made at the path's start, and its forming may have a barrier. In r²SCAN+rVV10 this path's own products lie 1.4 eV above the saddle. It's on the prepared surface, which can rebuild to a lower form. Its own record lists a doubt. Its saddle is very loose, or another motion's.", "r²SCAN+rVV10": 0.23, "rev-vdW-DF2": 0.21, "RPBE": 0.29, "ωB97M-V": 0.17}, {"member": "fluorinated α-Al₂O₃(0001), with 15.3 F per nm²", "note": "F* + AlH(CH₃)₂ → H* + AlF(CH₃)₂. Al goes to a bridging F of the same Al atom. A learned potential found a lower route with no saddle. Its own record lists a doubt.", "r²SCAN+rVV10": 1.64, "HSE06-D3(BJ)": 1.62, "rev-vdW-DF2": 1.65, "RPBE": 1.84, "ωB97M-V": 1.67}, {"member": "fluorinated β-Ga₂O₃(010), with 11.6 F per nm²", "note": "F* + AlH(CH₃)₂ → H* + AlF(CH₃)₂. Al goes to a bridging F of the same Ga atom. In r²SCAN+rVV10 this path's own products lie 1.3 eV above the saddle. It's on the prepared surface, which can rebuild to a lower form.", "r²SCAN+rVV10": 0.51, "HSE06-D3(BJ)": 0.47, "rev-vdW-DF2": 0.43}, {"member": "α-AlF₃(01-12) at its fivefold site", "note": "F* + AlH(CH₃)₂ → H* + AlF(CH₃)₂. Al goes to a bridging F of the same Al atom. In r²SCAN+rVV10 this path's own products lie 0.8 eV above the saddle. In r²SCAN+rVV10 another proposed path, which wasn't followed, has a saddle 1.7 eV lower. Its path's highest saddle is another motion's."}, {"member": "α-AlF₃(01-12) at its sixfold site", "note": "F* + AlH(CH₃)₂ → H* + AlF(CH₃)₂. Al goes to a terminal F of the same Al atom. The Al–F bond is already made at the path's start, and its forming may have a barrier. In r²SCAN+rVV10 this path's own products lie 0.8 eV above the saddle. In r²SCAN+rVV10 another proposed path, which wasn't followed, has a saddle 1.0 eV lower. Its own record lists a doubt.", "r²SCAN+rVV10": 1.07, "HSE06-D3(BJ)": 1.06, "rev-vdW-DF2": 1.02, "RPBE": 0.97, "ωB97M-V": 1.07}, {"member": "α-AlF₃(01-12) with one added AlF₃ unit", "note": "F* + AlH(CH₃)₂ → H* + AlF(CH₃)₂. Al goes to a terminal F of the same Al atom. The path rises with no saddle."}, {"member": "α-cristobalite SiO₂(101) with 4.9 F per nm²", "note": "F* + AlH(CH₃)₂ → H* + AlF(CH₃)₂. Al goes to a terminal F of the same Si atom. The Al–F bond is already made at the path's start, and its forming may have a barrier.", "r²SCAN+rVV10": 0.18, "CCSD(T) on a cluster": 0.27, "HSE06-D3(BJ)": 0.18, "rev-vdW-DF2": 0.17, "RPBE": 0.11, "ωB97M-V": 0.23}, {"member": "β-ZrF₄(-111)", "note": "F* + AlH(CH₃)₂ → H* + AlF(CH₃)₂. Al goes to a terminal F of the same Zr atom. The Al–F bond is already made at the path's start, and its forming may have a barrier. In r²SCAN+rVV10 this path's own products lie 1.5 eV above the saddle. Its own record lists a doubt.", "r²SCAN+rVV10": 0.6, "HSE06-D3(BJ)": 0.53, "rev-vdW-DF2": 0.57, "RPBE": 0.36, "ωB97M-V": 0.57}, {"member": "β-ZrF₄(100)", "note": "F* + AlH(CH₃)₂ → H* + AlF(CH₃)₂. Al goes to a terminal F of the same Zr atom. The Al–F bond is already made at the path's start, and its forming may have a barrier. In r²SCAN+rVV10 this path's own products lie 1.8 eV above the saddle. Its own record lists a doubt.", "r²SCAN+rVV10": 0.6, "HSE06-D3(BJ)": 0.65, "rev-vdW-DF2": 0.57, "RPBE": 0.56, "ωB97M-V": 0.5}]}, {"quantity": "the largest rise on the whole way from the reactants to the products, any desorption included, in eV", "methods_and_checks": [{"for": ["GaF₃(01-12) at its fivefold site", "HfF₄(100)", "InF₃(01-12)", "LaF₃(0001)", "LiF(100)", "amorphous AlF₃", "amorphous AlOF", "amorphous Al₂O₃ with 7.2 F per nm²", "amorphous HfF₄", "amorphous HfO₂ with 6.7 F per nm²", "fluorinated bixbyite In₂O₃(111), with 3.4 F per nm²", "fluorinated monoclinic HfO₂(-111), with 18.3 F per nm²", "fluorinated monoclinic ZrO₂(-111), with 18.0 F per nm²", "fluorinated wurtzite ZnO(10-10), with 11.9 F per nm²", "fluorinated α-Al₂O₃(0001), with 10.2 F per nm²", "fluorinated α-Al₂O₃(0001), with 15.3 F per nm²", "fluorinated β-Ga₂O₃(010), with 11.6 F per nm²", "α-AlF₃(01-12) at its fivefold site", "α-AlF₃(01-12) at its sixfold site", "α-AlF₃(01-12) with one added AlF₃ unit", "β-ZrF₄(-111)", "β-ZrF₄(100)"], "about": "A model of a step in thermal atomic layer etching. Materials and reagents are varied systematically, so this pair needn't be a known or workable etch. A star marks what is bound to the surface. Each gas is the one written molecule, though some would condense or form dimers, as those of Al and Ga do strongly. Plane-wave PAW DFT on slabs in the DFT code, with no zero-point terms. A learned potential proposed the structures, r²SCAN+rVV10 converged them, and any other method is a single point on those. This sort missed our check against the temperatures at which chlorosilanes begin to exchange Cl for F on fluoride powders, which tests only an order. Over 14 cases, the path's highest point over the free reagent in r²SCAN+rVV10 put 16 of 22 like pairs (73%) in the measured order, where the mark was 75% and chance gives 50%. No other reagent or sort of surface was tested. Si(CH₃)₄, which doesn't react, lay above SiCl₄ on 5 of the 5 fluorides that have both values, where the mark was 5 of 6. No single step's measured barrier was found. RPBE has no dispersion term, so can put a state that dispersion binds, as it does a large adsorbed molecule, far too high. The methods' agreement is therefore also counted without it. A search with twice the effort and another seed led DFT to a highest saddle or a product over 0.1 eV lower in 8 of 28 repeated cases (by up to 1.19 eV), and to another sort of outcome in 3. On bare oxides alone, it found a lower one in 4 of 7. "}, {"for": ["amorphous SiO₂ with 4.1 F per nm²", "α-cristobalite SiO₂(101) with 4.9 F per nm²"], "about": "A model of a step in thermal atomic layer etching. Materials and reagents are varied systematically, so this pair needn't be a known or workable etch. A star marks what is bound to the surface. Each gas is the one written molecule, though some would condense or form dimers, as those of Al and Ga do strongly. Plane-wave PAW DFT on slabs in the DFT code, with no zero-point terms. A learned potential proposed the structures, r²SCAN+rVV10 converged them, and any other method is a single point on those. This sort missed our check against the temperatures at which chlorosilanes begin to exchange Cl for F on fluoride powders, which tests only an order. Over 14 cases, the path's highest point over the free reagent in r²SCAN+rVV10 put 16 of 22 like pairs (73%) in the measured order, where the mark was 75% and chance gives 50%. No other reagent or sort of surface was tested. Si(CH₃)₄, which doesn't react, lay above SiCl₄ on 5 of the 5 fluorides that have both values, where the mark was 5 of 6. No single step's measured barrier was found. RPBE has no dispersion term, so can put a state that dispersion binds, as it does a large adsorbed molecule, far too high. The methods' agreement is therefore also counted without it. A value “on a cluster” is a hybrid's on the slab, corrected to the named method on a cluster that is cut from it, and so isn't independent of that hybrid's. A search with twice the effort and another seed led DFT to a highest saddle or a product over 0.1 eV lower in 8 of 28 repeated cases (by up to 1.19 eV), and to another sort of outcome in 3. On bare oxides alone, it found a lower one in 4 of 7. "}], "members": [{"member": "GaF₃(01-12) at its fivefold site", "note": "F* + AlH(CH₃)₂ → H* + AlF(CH₃)₂. Al goes to a bridging F of the same Ga atom. Another pose relaxed to a reacted state, so there may be an easier way. In r²SCAN+rVV10 this path's own products lie 2.3 eV above the saddle. Only a later part of the step has a saddle."}, {"member": "HfF₄(100)", "note": "F* + AlH(CH₃)₂ → H* + AlF(CH₃)₂. Al goes to a terminal F of the same Hf atom. The Al–F bond is already made at the path's start, and its forming may have a barrier. In r²SCAN+rVV10 this path's own products lie 1.8 eV above the saddle. It runs up to products 0.1 eV above their lowest form.", "r²SCAN+rVV10": 2.38, "HSE06-D3(BJ)": 2.26, "rev-vdW-DF2": 2.03, "RPBE": 1.14, "ωB97M-V": 2.21}, {"member": "InF₃(01-12)", "note": "F* + AlH(CH₃)₂ → H* + AlF(CH₃)₂. Al goes to a bridging F of the same In atom. A path with no barrier was found. The rise from the adsorbed complex is unknown."}, {"member": "LaF₃(0001)", "note": "F* + AlH(CH₃)₂ → H* + AlF(CH₃)₂. Al goes to a bridging F of the same La atom. In r²SCAN+rVV10 this path's own products lie 1.5 eV above the saddle. It runs up to products 0.2 eV above their lowest form.", "r²SCAN+rVV10": 2.32, "HSE06-D3(BJ)": 2.32, "rev-vdW-DF2": 2.02, "RPBE": 1.14, "ωB97M-V": 2.28}, {"member": "LiF(100)", "note": "F* + AlH(CH₃)₂ → H* + AlF(CH₃)₂. Al goes to a bridging F that isn't bonded to that Li atom. Once the gas had left, the ligand moved to another atom. The path was followed only to where the leaving halogen is still bonded to the surface, so a saddle may follow, and the rise may be larger. No saddle was found on its path. Its own record lists a doubt.", "r²SCAN+rVV10": 2.07, "rev-vdW-DF2": 1.77, "RPBE": 1.04, "ωB97M-V": 1.93}, {"member": "amorphous AlF₃", "note": "F* + AlH(CH₃)₂ → H* + AlF(CH₃)₂. Al goes to a terminal F of the same Al atom. The Al–F bond is already made at the path's start, and its forming may have a barrier. In r²SCAN+rVV10 this path's own products lie 0.9 eV above the saddle. No path was converged up to one of its minima, so a higher saddle may lie there. In r²SCAN+rVV10 it is the leaving molecule's desorption (with any later settling of the surface), after the exchange, from the most strongly bound state that a separate search found, into which no path was calculated. Along the path alone it's 1.86 eV. Its own record lists a doubt.", "r²SCAN+rVV10": 2.07, "HSE06-D3(BJ)": 2.06, "rev-vdW-DF2": 1.85, "RPBE": 1.28, "ωB97M-V": 2.01}, {"member": "amorphous AlOF", "note": "F* + AlH(CH₃)₂ → H* + AlF(CH₃)₂. Al goes to a bridging F of the same Al atom. In r²SCAN+rVV10 this path's own products lie 0.5 eV above the saddle. No path was converged up to one of its minima, so a higher saddle may lie there. In r²SCAN+rVV10 another proposed path, which wasn't followed, has a saddle 0.8 eV lower. Once the gas had left, the ligand moved to another atom. Its path's highest saddle is another motion's. Its starting surface lies 0.2 eV above its lowest form. In r²SCAN+rVV10 it is the leaving molecule's desorption (with any later settling of the surface), after the exchange, from the most strongly bound state that was found, into which no path was calculated. Along the path alone it's 2.39 eV. It runs up to products 0.4 eV above their lowest form. Its own record lists a doubt.", "r²SCAN+rVV10": 2.71, "HSE06-D3(BJ)": 2.58, "rev-vdW-DF2": 2.44, "RPBE": 2.03, "ωB97M-V": 2.68}, {"member": "amorphous Al₂O₃ with 7.2 F per nm²", "note": "F* + AlH(CH₃)₂ → H* + AlF(CH₃)₂. Al goes to a terminal F of the same Al atom. It's on the prepared surface, which can rebuild to a lower form. In r²SCAN+rVV10 it is the leaving molecule's desorption (with any later settling of the surface), after the exchange, from the most strongly bound state that a separate search found, into which no path was calculated. Along the path alone it's 1.73 eV. No saddle was found on its path. Its own record lists a doubt.", "r²SCAN+rVV10": 2.24, "HSE06-D3(BJ)": 2.26, "rev-vdW-DF2": 2.03, "RPBE": 1.5}, {"member": "amorphous HfF₄", "note": "F* + AlH(CH₃)₂ → H* + AlF(CH₃)₂. Al goes to a terminal F of the same Hf atom. In r²SCAN+rVV10 this path's own products lie 1.2 eV above the saddle. In r²SCAN+rVV10 another proposed path, which wasn't followed, has a saddle 0.5 eV lower. Its path ends far above the lowest product."}, {"member": "amorphous HfO₂ with 6.7 F per nm²", "note": "F* + AlH(CH₃)₂ → H* + AlF(CH₃)₂. Al goes to a terminal F of the same Hf atom. In r²SCAN+rVV10 this path's own products lie 1.3 eV above the saddle. No path was converged up to one of its minima, so a higher saddle may lie there. The whole face can rebuild to a lower form. Its starting surface lies 0.2 eV above its lowest form. Its own record lists a doubt. It counts from the gas bound at another site.", "r²SCAN+rVV10": 2.26, "HSE06-D3(BJ)": 2.34, "rev-vdW-DF2": 1.96, "RPBE": 1.28, "ωB97M-V": 2.11}, {"member": "amorphous SiO₂ with 4.1 F per nm²", "note": "F* + AlH(CH₃)₂ → H* + AlF(CH₃)₂. Al goes to a terminal F of the same Si atom. The Al–F bond is already made at the path's start, and its forming may have a barrier. No deeper bound state was searched for in this case. It's on the prepared surface, which can rebuild to a lower form. Its own record lists a doubt. ", "CCSD(T) on a cluster": 0.53, "HSE06-D3(BJ)": 0.4, "rev-vdW-DF2": 0.34, "RPBE": 0.18, "ωB97M-V": 0.47}, {"member": "fluorinated bixbyite In₂O₃(111), with 3.4 F per nm²", "note": "F* + AlH(CH₃)₂ → H* + AlF(CH₃)₂. Al goes to a bridging F of the same In atom. In r²SCAN+rVV10 this path's own products lie 0.9 eV above the saddle. No path was converged up to one of its minima, so a higher saddle may lie there. In r²SCAN+rVV10 another proposed path, which wasn't followed, has a saddle 0.4 eV lower. Its own record lists a doubt. It counts from the gas bound at another site.", "rev-vdW-DF2": 1.7, "RPBE": 1.01, "ωB97M-V": 2.16}, {"member": "fluorinated monoclinic HfO₂(-111), with 18.3 F per nm²", "note": "F* + AlH(CH₃)₂ → H* + AlF(CH₃)₂. Al goes to a bridging F that isn't bonded to that Hf atom. In r²SCAN+rVV10 this path's own products lie 0.7 eV above the saddle. DFT also followed a path whose top lies 0.23 eV lower. In r²SCAN+rVV10 another proposed path, which wasn't followed, has a saddle 0.5 eV lower. It's on the prepared surface, which can rebuild to a lower form. Its own record lists a doubt.", "r²SCAN+rVV10": 2.45, "HSE06-D3(BJ)": 2.41, "rev-vdW-DF2": 2.06, "RPBE": 1.13, "ωB97M-V": 2.46}, {"member": "fluorinated monoclinic ZrO₂(-111), with 18.0 F per nm²", "note": "F* + AlH(CH₃)₂ → H* + AlF(CH₃)₂. Al goes to a terminal F that isn't bonded to that Zr atom. The Al–F bond is already made at the path's start, and its forming may have a barrier. The path starts after a move of one of the surface's F, whose barrier is unknown. In r²SCAN+rVV10 this path's own products lie 1.6 eV above the saddle. No path was converged up to one of its minima, so a higher saddle may lie there. In r²SCAN+rVV10 another proposed path, which the kept run didn't follow, has a saddle 0.3 eV lower. It's on the prepared surface, which can rebuild to a lower form. Its path ends far above the lowest product."}, {"member": "fluorinated wurtzite ZnO(10-10), with 11.9 F per nm²", "note": "F* + AlH(CH₃)₂ → H* + AlF(CH₃)₂. Al goes to a bridging F that isn't bonded to that Zn atom. In r²SCAN+rVV10 this path's own products lie 0.9 eV above the saddle. It's on the prepared surface, which can rebuild to a lower form. Its path ends far above the lowest product."}, {"member": "fluorinated α-Al₂O₃(0001), with 10.2 F per nm²", "note": "F* + AlH(CH₃)₂ → H* + AlF(CH₃)₂. Al goes to a terminal F of the same Al atom. The Al–F bond is already made at the path's start, and its forming may have a barrier. In r²SCAN+rVV10 this path's own products lie 1.4 eV above the saddle. It's on the prepared surface, which can rebuild to a lower form. Its own record lists a doubt.", "r²SCAN+rVV10": 1.98, "HSE06-D3(BJ)": 1.92, "rev-vdW-DF2": 1.64, "RPBE": 0.88, "ωB97M-V": 1.92}, {"member": "fluorinated α-Al₂O₃(0001), with 15.3 F per nm²", "note": "F* + AlH(CH₃)₂ → H* + AlF(CH₃)₂. Al goes to a bridging F of the same Al atom. A learned potential found a lower route with no saddle. Its own record lists a doubt.", "r²SCAN+rVV10": 1.64, "HSE06-D3(BJ)": 1.62, "rev-vdW-DF2": 1.65, "RPBE": 2.07, "ωB97M-V": 1.67}, {"member": "fluorinated β-Ga₂O₃(010), with 11.6 F per nm²", "note": "F* + AlH(CH₃)₂ → H* + AlF(CH₃)₂. Al goes to a bridging F of the same Ga atom. In r²SCAN+rVV10 this path's own products lie 1.3 eV above the saddle. It's on the prepared surface, which can rebuild to a lower form. In r²SCAN+rVV10 it is the leaving molecule's desorption (with any later settling of the surface), after the exchange, from the most strongly bound state that a separate search found, into which no path was calculated. Along the path alone it's 1.80 eV. ", "HSE06-D3(BJ)": 2.08, "rev-vdW-DF2": 1.82, "RPBE": 1.05}, {"member": "α-AlF₃(01-12) at its fivefold site", "note": "F* + AlH(CH₃)₂ → H* + AlF(CH₃)₂. Al goes to a bridging F of the same Al atom. In r²SCAN+rVV10 this path's own products lie 0.8 eV above the saddle. In r²SCAN+rVV10 another proposed path, which wasn't followed, has a saddle 1.7 eV lower. Its own record lists a doubt.", "r²SCAN+rVV10": 2.97, "HSE06-D3(BJ)": 2.78, "rev-vdW-DF2": 2.52, "RPBE": 2.14, "ωB97M-V": 2.85}, {"member": "α-AlF₃(01-12) at its sixfold site", "note": "F* + AlH(CH₃)₂ → H* + AlF(CH₃)₂. Al goes to a terminal F of the same Al atom. The Al–F bond is already made at the path's start, and its forming may have a barrier. In r²SCAN+rVV10 this path's own products lie 0.8 eV above the saddle. In r²SCAN+rVV10 another proposed path, which wasn't followed, has a saddle 1.0 eV lower. Its own record lists a doubt.", "r²SCAN+rVV10": 2.89, "HSE06-D3(BJ)": 2.74, "rev-vdW-DF2": 2.5, "RPBE": 1.64, "ωB97M-V": 2.81}, {"member": "α-AlF₃(01-12) with one added AlF₃ unit", "note": "F* + AlH(CH₃)₂ → H* + AlF(CH₃)₂. Al goes to a terminal F of the same Al atom. In r²SCAN+rVV10 it is the leaving molecule's desorption (with any later settling of the surface), after the exchange, from the most strongly bound state that a separate search found, into which no path was calculated. Along the path alone it's 2.30 eV. No saddle was found on its path. Its own record lists a doubt.", "r²SCAN+rVV10": 2.9, "HSE06-D3(BJ)": 2.74, "rev-vdW-DF2": 2.51, "RPBE": 1.62, "ωB97M-V": 2.81}, {"member": "α-cristobalite SiO₂(101) with 4.9 F per nm²", "note": "F* + AlH(CH₃)₂ → H* + AlF(CH₃)₂. Al goes to a terminal F of the same Si atom. The Al–F bond is already made at the path's start, and its forming may have a barrier. No deeper bound state was searched for in this case.", "r²SCAN+rVV10": 0.61, "CCSD(T) on a cluster": 0.56, "HSE06-D3(BJ)": 0.53, "rev-vdW-DF2": 0.4, "RPBE": 0.2, "ωB97M-V": 0.6}, {"member": "β-ZrF₄(-111)", "note": "F* + AlH(CH₃)₂ → H* + AlF(CH₃)₂. Al goes to a terminal F of the same Zr atom. The Al–F bond is already made at the path's start, and its forming may have a barrier. In r²SCAN+rVV10 this path's own products lie 1.5 eV above the saddle. It runs up to products 0.2 eV above their lowest form. Its own record lists a doubt.", "r²SCAN+rVV10": 2.15, "HSE06-D3(BJ)": 2.08, "rev-vdW-DF2": 1.86, "RPBE": 0.95, "ωB97M-V": 2.01}, {"member": "β-ZrF₄(100)", "note": "F* + AlH(CH₃)₂ → H* + AlF(CH₃)₂. Al goes to a terminal F of the same Zr atom. The Al–F bond is already made at the path's start, and its forming may have a barrier. In r²SCAN+rVV10 this path's own products lie 1.8 eV above the saddle. It runs up to products 0.2 eV above their lowest form. Its own record lists a doubt.", "r²SCAN+rVV10": 2.35, "HSE06-D3(BJ)": 2.26, "rev-vdW-DF2": 2.04, "RPBE": 1.18, "ωB97M-V": 2.21}]}, {"quantity": "the saddle's energy from the gas, in eV", "methods_and_checks": [{"for": ["GaF₃(01-12) at its fivefold site", "HfF₄(100)", "InF₃(01-12)", "LaF₃(0001)", "LiF(100)", "amorphous AlF₃", "amorphous AlOF", "amorphous Al₂O₃ with 7.2 F per nm²", "amorphous HfF₄", "amorphous HfO₂ with 6.7 F per nm²", "fluorinated bixbyite In₂O₃(111), with 3.4 F per nm²", "fluorinated monoclinic HfO₂(-111), with 18.3 F per nm²", "fluorinated monoclinic ZrO₂(-111), with 18.0 F per nm²", "fluorinated wurtzite ZnO(10-10), with 11.9 F per nm²", "fluorinated α-Al₂O₃(0001), with 10.2 F per nm²", "fluorinated α-Al₂O₃(0001), with 15.3 F per nm²", "fluorinated β-Ga₂O₃(010), with 11.6 F per nm²", "α-AlF₃(01-12) at its fivefold site", "α-AlF₃(01-12) at its sixfold site", "α-AlF₃(01-12) with one added AlF₃ unit", "β-ZrF₄(-111)", "β-ZrF₄(100)"], "about": "A model of a step in thermal atomic layer etching. Materials and reagents are varied systematically, so this pair needn't be a known or workable etch. A star marks what is bound to the surface. Each gas is the one written molecule, though some would condense or form dimers, as those of Al and Ga do strongly. Plane-wave PAW DFT on slabs in the DFT code, with no zero-point terms. A learned potential proposed the structures, r²SCAN+rVV10 converged them, and any other method is a single point on those. This sort missed our check against the temperatures at which chlorosilanes begin to exchange Cl for F on fluoride powders, which tests only an order. Over 14 cases, the path's highest point over the free reagent in r²SCAN+rVV10 put 16 of 22 like pairs (73%) in the measured order, where the mark was 75% and chance gives 50%. No other reagent or sort of surface was tested. Si(CH₃)₄, which doesn't react, lay above SiCl₄ on 5 of the 5 fluorides that have both values, where the mark was 5 of 6. No single step's measured barrier was found. RPBE has no dispersion term, so can put a state that dispersion binds, as it does a large adsorbed molecule, far too high. The methods' agreement is therefore also counted without it. A search with twice the effort and another seed led DFT to a highest saddle or a product over 0.1 eV lower in 8 of 28 repeated cases (by up to 1.19 eV), and to another sort of outcome in 3. On bare oxides alone, it found a lower one in 4 of 7. "}, {"for": ["amorphous SiO₂ with 4.1 F per nm²", "α-cristobalite SiO₂(101) with 4.9 F per nm²"], "about": "A model of a step in thermal atomic layer etching. Materials and reagents are varied systematically, so this pair needn't be a known or workable etch. A star marks what is bound to the surface. Each gas is the one written molecule, though some would condense or form dimers, as those of Al and Ga do strongly. Plane-wave PAW DFT on slabs in the DFT code, with no zero-point terms. A learned potential proposed the structures, r²SCAN+rVV10 converged them, and any other method is a single point on those. This sort missed our check against the temperatures at which chlorosilanes begin to exchange Cl for F on fluoride powders, which tests only an order. Over 14 cases, the path's highest point over the free reagent in r²SCAN+rVV10 put 16 of 22 like pairs (73%) in the measured order, where the mark was 75% and chance gives 50%. No other reagent or sort of surface was tested. Si(CH₃)₄, which doesn't react, lay above SiCl₄ on 5 of the 5 fluorides that have both values, where the mark was 5 of 6. No single step's measured barrier was found. RPBE has no dispersion term, so can put a state that dispersion binds, as it does a large adsorbed molecule, far too high. The methods' agreement is therefore also counted without it. A value “on a cluster” is a hybrid's on the slab, corrected to the named method on a cluster that is cut from it, and so isn't independent of that hybrid's. A search with twice the effort and another seed led DFT to a highest saddle or a product over 0.1 eV lower in 8 of 28 repeated cases (by up to 1.19 eV), and to another sort of outcome in 3. On bare oxides alone, it found a lower one in 4 of 7. "}], "members": [{"member": "GaF₃(01-12) at its fivefold site", "note": "F* + AlH(CH₃)₂ → H* + AlF(CH₃)₂. Al goes to a bridging F of the same Ga atom. Another pose relaxed to a reacted state, so there may be an easier way. In r²SCAN+rVV10 this path's own products lie 2.3 eV above the saddle. Its path's highest saddle is another motion's."}, {"member": "HfF₄(100)", "note": "F* + AlH(CH₃)₂ → H* + AlF(CH₃)₂. Al goes to a terminal F of the same Hf atom. The Al–F bond is already made at the path's start, and its forming may have a barrier. In r²SCAN+rVV10 this path's own products lie 1.8 eV above the saddle.", "r²SCAN+rVV10": -1.33, "HSE06-D3(BJ)": -1.24, "rev-vdW-DF2": -1.03, "RPBE": -0.16, "ωB97M-V": -1.37}, {"member": "InF₃(01-12)", "note": "F* + AlH(CH₃)₂ → H* + AlF(CH₃)₂. Al goes to a bridging F of the same In atom. A path with no barrier was found."}, {"member": "LaF₃(0001)", "note": "F* + AlH(CH₃)₂ → H* + AlF(CH₃)₂. Al goes to a bridging F of the same La atom. In r²SCAN+rVV10 this path's own products lie 1.5 eV above the saddle. At the path's start the Al has already drawn F98 2.4 Å from its site on the reacting atom, and the H has taken that site. That move's saddle wasn't sought. At the given saddle the Al takes a second F, after which it lets go of the H.", "r²SCAN+rVV10": -1.01, "HSE06-D3(BJ)": -1.1, "rev-vdW-DF2": -0.78, "RPBE": -0.05, "ωB97M-V": -0.97}, {"member": "LiF(100)", "note": "F* + AlH(CH₃)₂ → H* + AlF(CH₃)₂. Al goes to a bridging F that isn't bonded to that Li atom. Once the gas had left, the ligand moved to another atom. The path rises with no saddle."}, {"member": "amorphous AlF₃", "note": "F* + AlH(CH₃)₂ → H* + AlF(CH₃)₂. Al goes to a terminal F of the same Al atom. The Al–F bond is already made at the path's start, and its forming may have a barrier. In r²SCAN+rVV10 this path's own products lie 0.9 eV above the saddle. No path was converged up to one of its minima, so a higher saddle may lie there. Its own record lists a doubt.", "r²SCAN+rVV10": -1.03, "HSE06-D3(BJ)": -0.93, "rev-vdW-DF2": -0.9, "RPBE": -0.29, "ωB97M-V": -1.03}, {"member": "amorphous AlOF", "note": "F* + AlH(CH₃)₂ → H* + AlF(CH₃)₂. Al goes to a bridging F of the same Al atom. In r²SCAN+rVV10 this path's own products lie 0.5 eV above the saddle. No path was converged up to one of its minima, so a higher saddle may lie there. In r²SCAN+rVV10 another proposed path, which wasn't followed, has a saddle 0.8 eV lower. Once the gas had left, the ligand moved to another atom. Its path's highest saddle is another motion's."}, {"member": "amorphous Al₂O₃ with 7.2 F per nm²", "note": "F* + AlH(CH₃)₂ → H* + AlF(CH₃)₂. Al goes to a terminal F of the same Al atom. It's on the prepared surface, which can rebuild to a lower form. The path rises with no saddle."}, {"member": "amorphous HfF₄", "note": "No reliable value was found."}, {"member": "amorphous HfO₂ with 6.7 F per nm²", "note": "F* + AlH(CH₃)₂ → H* + AlF(CH₃)₂. Al goes to a terminal F of the same Hf atom. In r²SCAN+rVV10 this path's own products lie 1.3 eV above the saddle. No path was converged up to one of its minima, so a higher saddle may lie there. The whole face can rebuild to a lower form. Its starting surface lies 0.2 eV above its lowest form. Its own record lists a doubt.", "r²SCAN+rVV10": -1.08, "HSE06-D3(BJ)": -1.11, "rev-vdW-DF2": -0.83, "RPBE": -0.31, "ωB97M-V": -0.98}, {"member": "amorphous SiO₂ with 4.1 F per nm²", "note": "F* + AlH(CH₃)₂ → H* + AlF(CH₃)₂. Al goes to a terminal F of the same Si atom. The Al–F bond is already made at the path's start, and its forming may have a barrier. It's on the prepared surface, which can rebuild to a lower form. Its own record lists a doubt.", "r²SCAN+rVV10": -0.32, "CCSD(T) on a cluster": -0.16, "HSE06-D3(BJ)": -0.32, "rev-vdW-DF2": -0.23, "RPBE": 0.18, "ωB97M-V": -0.24}, {"member": "fluorinated bixbyite In₂O₃(111), with 3.4 F per nm²", "note": "F* + AlH(CH₃)₂ → H* + AlF(CH₃)₂. Al goes to a bridging F of the same In atom. In r²SCAN+rVV10 this path's own products lie 0.9 eV above the saddle. No path was converged up to one of its minima, so a higher saddle may lie there. In r²SCAN+rVV10 another proposed path, which wasn't followed, has a saddle 0.4 eV lower. Its own record lists a doubt.", "r²SCAN+rVV10": -1.23, "HSE06-D3(BJ)": -1.38, "rev-vdW-DF2": -1.09, "ωB97M-V": -1.23}, {"member": "fluorinated monoclinic HfO₂(-111), with 18.3 F per nm²", "note": "F* + AlH(CH₃)₂ → H* + AlF(CH₃)₂. Al goes to a bridging F that isn't bonded to that Hf atom. In r²SCAN+rVV10 this path's own products lie 0.7 eV above the saddle. DFT also followed a path whose top lies 0.23 eV lower. In r²SCAN+rVV10 another proposed path, which wasn't followed, has a saddle 0.5 eV lower. It's on the prepared surface, which can rebuild to a lower form. Its own record lists a doubt.", "r²SCAN+rVV10": -0.68, "HSE06-D3(BJ)": -0.8, "rev-vdW-DF2": -0.47, "RPBE": 0.57, "ωB97M-V": -0.68}, {"member": "fluorinated monoclinic ZrO₂(-111), with 18.0 F per nm²", "note": "F* + AlH(CH₃)₂ → H* + AlF(CH₃)₂. Al goes to a terminal F that isn't bonded to that Zr atom. The Al–F bond is already made at the path's start, and its forming may have a barrier. The path starts after a move of one of the surface's F, whose barrier is unknown. In r²SCAN+rVV10 this path's own products lie 1.6 eV above the saddle. No path was converged up to one of its minima, so a higher saddle may lie there. In r²SCAN+rVV10 another proposed path, which the kept run didn't follow, has a saddle 0.3 eV lower. It's on the prepared surface, which can rebuild to a lower form. Its own record lists a doubt. Its saddle is very loose, or another motion's.", "r²SCAN+rVV10": -0.9, "HSE06-D3(BJ)": -1.14, "rev-vdW-DF2": -0.82, "RPBE": -0.12, "ωB97M-V": -0.89}, {"member": "fluorinated wurtzite ZnO(10-10), with 11.9 F per nm²", "note": "F* + AlH(CH₃)₂ → H* + AlF(CH₃)₂. Al goes to a bridging F that isn't bonded to that Zn atom. In r²SCAN+rVV10 this path's own products lie 0.9 eV above the saddle. It's on the prepared surface, which can rebuild to a lower form. Its own record lists a doubt.", "r²SCAN+rVV10": -1.59, "HSE06-D3(BJ)": -1.5, "rev-vdW-DF2": -1.39, "RPBE": -0.59}, {"member": "fluorinated α-Al₂O₃(0001), with 10.2 F per nm²", "note": "F* + AlH(CH₃)₂ → H* + AlF(CH₃)₂. Al goes to a terminal F of the same Al atom. The Al–F bond is already made at the path's start, and its forming may have a barrier. In r²SCAN+rVV10 this path's own products lie 1.4 eV above the saddle. It's on the prepared surface, which can rebuild to a lower form. Its own record lists a doubt. Its saddle is very loose, or another motion's.", "r²SCAN+rVV10": -1.6, "HSE06-D3(BJ)": -1.57, "rev-vdW-DF2": -1.43, "RPBE": -0.79, "ωB97M-V": -1.6}, {"member": "fluorinated α-Al₂O₃(0001), with 15.3 F per nm²", "note": "F* + AlH(CH₃)₂ → H* + AlF(CH₃)₂. Al goes to a bridging F of the same Al atom. A learned potential found a lower route with no saddle. Its own record lists a doubt.", "HSE06-D3(BJ)": 1.16, "rev-vdW-DF2": 1.33, "RPBE": 2.07, "ωB97M-V": 1.26}, {"member": "fluorinated β-Ga₂O₃(010), with 11.6 F per nm²", "note": "F* + AlH(CH₃)₂ → H* + AlF(CH₃)₂. Al goes to a bridging F of the same Ga atom. In r²SCAN+rVV10 this path's own products lie 1.3 eV above the saddle. It's on the prepared surface, which can rebuild to a lower form.", "r²SCAN+rVV10": -2.34, "HSE06-D3(BJ)": -2.29, "rev-vdW-DF2": -2.07, "RPBE": -1.18}, {"member": "α-AlF₃(01-12) at its fivefold site", "note": "F* + AlH(CH₃)₂ → H* + AlF(CH₃)₂. Al goes to a bridging F of the same Al atom. In r²SCAN+rVV10 this path's own products lie 0.8 eV above the saddle. In r²SCAN+rVV10 another proposed path, which wasn't followed, has a saddle 1.7 eV lower. Its path's highest saddle is another motion's."}, {"member": "α-AlF₃(01-12) at its sixfold site", "note": "F* + AlH(CH₃)₂ → H* + AlF(CH₃)₂. Al goes to a terminal F of the same Al atom. The Al–F bond is already made at the path's start, and its forming may have a barrier. In r²SCAN+rVV10 this path's own products lie 0.8 eV above the saddle. In r²SCAN+rVV10 another proposed path, which wasn't followed, has a saddle 1.0 eV lower. Its own record lists a doubt.", "r²SCAN+rVV10": -0.76, "HSE06-D3(BJ)": -0.67, "rev-vdW-DF2": -0.51, "RPBE": 0.29, "ωB97M-V": -0.68}, {"member": "α-AlF₃(01-12) with one added AlF₃ unit", "note": "F* + AlH(CH₃)₂ → H* + AlF(CH₃)₂. Al goes to a terminal F of the same Al atom. The path rises with no saddle."}, {"member": "α-cristobalite SiO₂(101) with 4.9 F per nm²", "note": "F* + AlH(CH₃)₂ → H* + AlF(CH₃)₂. Al goes to a terminal F of the same Si atom. The Al–F bond is already made at the path's start, and its forming may have a barrier.", "r²SCAN+rVV10": -0.35, "CCSD(T) on a cluster": -0.23, "HSE06-D3(BJ)": -0.36, "RPBE": 0.2, "ωB97M-V": -0.3}, {"member": "β-ZrF₄(-111)", "note": "F* + AlH(CH₃)₂ → H* + AlF(CH₃)₂. Al goes to a terminal F of the same Zr atom. The Al–F bond is already made at the path's start, and its forming may have a barrier. In r²SCAN+rVV10 this path's own products lie 1.5 eV above the saddle. Its own record lists a doubt.", "r²SCAN+rVV10": -1.0, "HSE06-D3(BJ)": -1.03, "rev-vdW-DF2": -0.73, "RPBE": -0.02, "ωB97M-V": -0.95}, {"member": "β-ZrF₄(100)", "note": "F* + AlH(CH₃)₂ → H* + AlF(CH₃)₂. Al goes to a terminal F of the same Zr atom. The Al–F bond is already made at the path's start, and its forming may have a barrier. In r²SCAN+rVV10 this path's own products lie 1.8 eV above the saddle. Its own record lists a doubt.", "r²SCAN+rVV10": -1.24, "HSE06-D3(BJ)": -1.14, "rev-vdW-DF2": -0.93, "RPBE": -0.03}]}, {"quantity": "the adsorption energy, in eV", "methods_and_checks": [{"for": ["GaF₃(01-12) at its fivefold site", "HfF₄(100)", "InF₃(01-12)", "LaF₃(0001)", "LiF(100)", "amorphous AlF₃", "amorphous AlOF", "amorphous Al₂O₃ with 7.2 F per nm²", "amorphous HfF₄", "amorphous HfO₂ with 6.7 F per nm²", "fluorinated bixbyite In₂O₃(111), with 3.4 F per nm²", "fluorinated monoclinic HfO₂(-111), with 18.3 F per nm²", "fluorinated monoclinic ZrO₂(-111), with 18.0 F per nm²", "fluorinated wurtzite ZnO(10-10), with 11.9 F per nm²", "fluorinated α-Al₂O₃(0001), with 10.2 F per nm²", "fluorinated α-Al₂O₃(0001), with 15.3 F per nm²", "fluorinated β-Ga₂O₃(010), with 11.6 F per nm²", "α-AlF₃(01-12) at its fivefold site", "α-AlF₃(01-12) at its sixfold site", "α-AlF₃(01-12) with one added AlF₃ unit", "β-ZrF₄(-111)", "β-ZrF₄(100)"], "about": "A model of a step in thermal atomic layer etching. Materials and reagents are varied systematically, so this pair needn't be a known or workable etch. A star marks what is bound to the surface. Each gas is the one written molecule, though some would condense or form dimers, as those of Al and Ga do strongly. Plane-wave PAW DFT on slabs in the DFT code, with no zero-point terms. A learned potential proposed the structures, r²SCAN+rVV10 converged them, and any other method is a single point on those. This sort missed our check against the temperatures at which chlorosilanes begin to exchange Cl for F on fluoride powders, which tests only an order. Over 14 cases, the path's highest point over the free reagent in r²SCAN+rVV10 put 16 of 22 like pairs (73%) in the measured order, where the mark was 75% and chance gives 50%. No other reagent or sort of surface was tested. Si(CH₃)₄, which doesn't react, lay above SiCl₄ on 5 of the 5 fluorides that have both values, where the mark was 5 of 6. No single step's measured barrier was found. RPBE has no dispersion term, so can put a state that dispersion binds, as it does a large adsorbed molecule, far too high. The methods' agreement is therefore also counted without it. A search with twice the effort and another seed led DFT to a highest saddle or a product over 0.1 eV lower in 8 of 28 repeated cases (by up to 1.19 eV), and to another sort of outcome in 3. On bare oxides alone, it found a lower one in 4 of 7. "}, {"for": ["amorphous SiO₂ with 4.1 F per nm²", "α-cristobalite SiO₂(101) with 4.9 F per nm²"], "about": "A model of a step in thermal atomic layer etching. Materials and reagents are varied systematically, so this pair needn't be a known or workable etch. A star marks what is bound to the surface. Each gas is the one written molecule, though some would condense or form dimers, as those of Al and Ga do strongly. Plane-wave PAW DFT on slabs in the DFT code, with no zero-point terms. A learned potential proposed the structures, r²SCAN+rVV10 converged them, and any other method is a single point on those. This sort missed our check against the temperatures at which chlorosilanes begin to exchange Cl for F on fluoride powders, which tests only an order. Over 14 cases, the path's highest point over the free reagent in r²SCAN+rVV10 put 16 of 22 like pairs (73%) in the measured order, where the mark was 75% and chance gives 50%. No other reagent or sort of surface was tested. Si(CH₃)₄, which doesn't react, lay above SiCl₄ on 5 of the 5 fluorides that have both values, where the mark was 5 of 6. No single step's measured barrier was found. RPBE has no dispersion term, so can put a state that dispersion binds, as it does a large adsorbed molecule, far too high. The methods' agreement is therefore also counted without it. A value “on a cluster” is a hybrid's on the slab, corrected to the named method on a cluster that is cut from it, and so isn't independent of that hybrid's. A search with twice the effort and another seed led DFT to a highest saddle or a product over 0.1 eV lower in 8 of 28 repeated cases (by up to 1.19 eV), and to another sort of outcome in 3. On bare oxides alone, it found a lower one in 4 of 7. "}], "members": [{"member": "GaF₃(01-12) at its fivefold site", "note": "F* + AlH(CH₃)₂ → H* + AlF(CH₃)₂. The gas is bound as an adduct, by its Al to the surface's F. Its own record lists a doubt. Its path starts with one bond already parted, for which no saddle was located.", "r²SCAN+rVV10": -2.86, "HSE06-D3(BJ)": -2.73, "rev-vdW-DF2": -2.57, "RPBE": -1.75, "ωB97M-V": -2.75}, {"member": "HfF₄(100)", "note": "F* + AlH(CH₃)₂ → H* + AlF(CH₃)₂. The gas is bound as an adduct, by its Al to the surface's F.", "r²SCAN+rVV10": -1.92, "HSE06-D3(BJ)": -1.85, "rev-vdW-DF2": -1.57, "RPBE": -0.67, "ωB97M-V": -1.83}, {"member": "InF₃(01-12)", "note": "F* + AlH(CH₃)₂ → H* + AlF(CH₃)₂. The gas is bound as an adduct, by its Al to the surface's F.", "r²SCAN+rVV10": -2.47, "HSE06-D3(BJ)": -2.47, "rev-vdW-DF2": -2.31, "RPBE": -1.72, "ωB97M-V": -2.37}, {"member": "LaF₃(0001)", "note": "F* + AlH(CH₃)₂ → H* + AlF(CH₃)₂. The gas is bound as an adduct, by its Al to the surface's F.", "r²SCAN+rVV10": -1.81, "HSE06-D3(BJ)": -1.87, "rev-vdW-DF2": -1.53, "RPBE": -0.73, "ωB97M-V": -1.77}, {"member": "LiF(100)", "note": "F* + AlH(CH₃)₂ → H* + AlF(CH₃)₂. The gas is bound as an adduct, by its Al to the surface's F. Once the gas had left, the ligand moved to another atom. Its own record lists a doubt.", "r²SCAN+rVV10": -1.36, "HSE06-D3(BJ)": -1.52, "rev-vdW-DF2": -1.1, "RPBE": -0.44, "ωB97M-V": -1.28}, {"member": "amorphous AlF₃", "note": "F* + AlH(CH₃)₂ → H* + AlF(CH₃)₂. The gas is bound as an adduct, by its Al to the surface's F. Its own record lists a doubt.", "r²SCAN+rVV10": -2.0, "HSE06-D3(BJ)": -1.92, "rev-vdW-DF2": -1.74, "RPBE": -1.03, "ωB97M-V": -1.9}, {"member": "amorphous AlOF", "note": "F* + AlH(CH₃)₂ → H* + AlF(CH₃)₂. The gas is bound as an adduct, by its Al to the surface's F. Once the gas had left, the ligand moved to another atom. Its starting surface lies 0.2 eV above its lowest form. Its own record lists a doubt.", "r²SCAN+rVV10": -2.22, "rev-vdW-DF2": -2.05, "RPBE": -1.41, "ωB97M-V": -2.14}, {"member": "amorphous Al₂O₃ with 7.2 F per nm²", "note": "F* + AlH(CH₃)₂ → H* + AlF(CH₃)₂. The gas is bound as an adduct, by its Al to the surface's O. It's on the prepared surface, which can rebuild to a lower form. Its own record lists a doubt.", "r²SCAN+rVV10": -1.87, "HSE06-D3(BJ)": -1.91, "rev-vdW-DF2": -1.54, "RPBE": -0.68, "ωB97M-V": -1.79}, {"member": "amorphous HfF₄", "note": "F* + AlH(CH₃)₂ → H* + AlF(CH₃)₂. The gas is bound as an adduct, by its Al to the surface's F. Its own record lists a doubt.", "r²SCAN+rVV10": -1.86, "HSE06-D3(BJ)": -1.88, "rev-vdW-DF2": -1.67, "RPBE": -1.1, "ωB97M-V": -1.8}, {"member": "amorphous HfO₂ with 6.7 F per nm²", "note": "F* + AlH(CH₃)₂ → H* + AlF(CH₃)₂. The gas is bound as an adduct, by its Al to the surface's F. The whole face can rebuild to a lower form. Its starting surface lies 0.2 eV above its lowest form. Its own record lists a doubt.", "r²SCAN+rVV10": -2.01, "HSE06-D3(BJ)": -2.11, "rev-vdW-DF2": -1.72, "RPBE": -1.03, "ωB97M-V": -1.91}, {"member": "amorphous SiO₂ with 4.1 F per nm²", "note": "F* + AlH(CH₃)₂ → H* + AlF(CH₃)₂. The gas is bound as an adduct, by its Al to the surface's F. It's on the prepared surface, which can rebuild to a lower form. Its own record lists a doubt.", "r²SCAN+rVV10": -0.7, "CCSD(T) on a cluster": -0.7, "HSE06-D3(BJ)": -0.71, "rev-vdW-DF2": -0.57, "RPBE": 0.05, "ωB97M-V": -0.7}, {"member": "fluorinated bixbyite In₂O₃(111), with 3.4 F per nm²", "note": "F* + AlH(CH₃)₂ → H* + AlF(CH₃)₂. The gas is bound as an adduct, by its Al to the surface's F. Its own record lists a doubt.", "HSE06-D3(BJ)": -2.57, "rev-vdW-DF2": -2.13, "RPBE": -1.39, "ωB97M-V": -2.42}, {"member": "fluorinated monoclinic HfO₂(-111), with 18.3 F per nm²", "note": "F* + AlH(CH₃)₂ → H* + AlF(CH₃)₂. The gas is bound as an adduct, by its Al to the surface's F. It's on the prepared surface, which can rebuild to a lower form. Its own record lists a doubt.", "r²SCAN+rVV10": -1.78, "HSE06-D3(BJ)": -1.89, "rev-vdW-DF2": -1.5, "RPBE": -0.56, "ωB97M-V": -1.74}, {"member": "fluorinated monoclinic ZrO₂(-111), with 18.0 F per nm²", "note": "F* + AlH(CH₃)₂ → H* + AlF(CH₃)₂. The gas is bound as an adduct, by its Al to the surface's F. It's on the prepared surface, which can rebuild to a lower form. Its own record lists a doubt.", "r²SCAN+rVV10": -1.73, "HSE06-D3(BJ)": -1.87, "rev-vdW-DF2": -1.48, "RPBE": -0.57, "ωB97M-V": -1.7}, {"member": "fluorinated wurtzite ZnO(10-10), with 11.9 F per nm²", "note": "F* + AlH(CH₃)₂ → H* + AlF(CH₃)₂. The gas is bound as an adduct, by its Al to the surface's F. It's on the prepared surface, which can rebuild to a lower form. Its own record lists a doubt.", "r²SCAN+rVV10": -2.11, "HSE06-D3(BJ)": -2.07, "rev-vdW-DF2": -1.8, "RPBE": -0.95}, {"member": "fluorinated α-Al₂O₃(0001), with 10.2 F per nm²", "note": "F* + AlH(CH₃)₂ → H* + AlF(CH₃)₂. The gas is bound as an adduct, by its Al to the surface's F. It's on the prepared surface, which can rebuild to a lower form. Its own record lists a doubt.", "r²SCAN+rVV10": -1.83, "HSE06-D3(BJ)": -1.86, "rev-vdW-DF2": -1.64, "RPBE": -1.07, "ωB97M-V": -1.77}, {"member": "fluorinated α-Al₂O₃(0001), with 15.3 F per nm²", "note": "F* + AlH(CH₃)₂ → H* + AlF(CH₃)₂. Its own record lists a doubt.", "r²SCAN+rVV10": -0.39, "HSE06-D3(BJ)": -0.46, "rev-vdW-DF2": -0.32, "RPBE": 0.23, "ωB97M-V": -0.41}, {"member": "fluorinated β-Ga₂O₃(010), with 11.6 F per nm²", "note": "F* + AlH(CH₃)₂ → H* + AlF(CH₃)₂. The gas is bound as an adduct, by its Al to the surface's F. It's on the prepared surface, which can rebuild to a lower form.", "r²SCAN+rVV10": -2.85, "HSE06-D3(BJ)": -2.75, "rev-vdW-DF2": -2.5, "RPBE": -1.55}, {"member": "α-AlF₃(01-12) at its fivefold site", "note": "F* + AlH(CH₃)₂ → H* + AlF(CH₃)₂. The gas is bound as an adduct, by its Al to the surface's F. Its own record lists a doubt.", "r²SCAN+rVV10": -2.55, "HSE06-D3(BJ)": -2.47, "rev-vdW-DF2": -2.27, "RPBE": -1.5, "ωB97M-V": -2.44}, {"member": "α-AlF₃(01-12) at its sixfold site", "note": "F* + AlH(CH₃)₂ → H* + AlF(CH₃)₂. The gas is bound as an adduct, by its Al to the surface's F. Its own record lists a doubt.", "r²SCAN+rVV10": -2.55, "HSE06-D3(BJ)": -2.47, "rev-vdW-DF2": -2.28, "RPBE": -1.51, "ωB97M-V": -2.45}, {"member": "α-AlF₃(01-12) with one added AlF₃ unit", "note": "F* + AlH(CH₃)₂ → H* + AlF(CH₃)₂. The gas is bound as an adduct, by its Al to the surface's F. Its own record lists a doubt.", "r²SCAN+rVV10": -2.5, "HSE06-D3(BJ)": -2.42, "rev-vdW-DF2": -2.23, "RPBE": -1.46, "ωB97M-V": -2.39}, {"member": "α-cristobalite SiO₂(101) with 4.9 F per nm²", "note": "F* + AlH(CH₃)₂ → H* + AlF(CH₃)₂. The gas is bound as an adduct, by its Al to the surface's F.", "r²SCAN+rVV10": -0.53, "CCSD(T) on a cluster": -0.5, "HSE06-D3(BJ)": -0.55, "rev-vdW-DF2": -0.42, "RPBE": 0.09, "ωB97M-V": -0.53}, {"member": "β-ZrF₄(-111)", "note": "F* + AlH(CH₃)₂ → H* + AlF(CH₃)₂. The gas is bound as an adduct, by its Al to the surface's F. Its own record lists a doubt.", "r²SCAN+rVV10": -1.6, "HSE06-D3(BJ)": -1.55, "rev-vdW-DF2": -1.3, "ωB97M-V": -1.52}, {"member": "β-ZrF₄(100)", "note": "F* + AlH(CH₃)₂ → H* + AlF(CH₃)₂. The gas is bound as an adduct, by its Al to the surface's F. Its own record lists a doubt.", "r²SCAN+rVV10": -1.84, "HSE06-D3(BJ)": -1.79, "rev-vdW-DF2": -1.49, "RPBE": -0.59, "ωB97M-V": -1.75}]}, {"quantity": "the reaction energy, in eV", "methods_and_checks": [{"for": ["GaF₃(01-12) at its fivefold site", "HfF₄(100)", "InF₃(01-12)", "LaF₃(0001)", "LiF(100)", "amorphous AlF₃", "amorphous AlOF", "amorphous Al₂O₃ with 7.2 F per nm²", "amorphous HfF₄", "amorphous HfO₂ with 6.7 F per nm²", "fluorinated bixbyite In₂O₃(111), with 3.4 F per nm²", "fluorinated monoclinic HfO₂(-111), with 18.3 F per nm²", "fluorinated monoclinic ZrO₂(-111), with 18.0 F per nm²", "fluorinated wurtzite ZnO(10-10), with 11.9 F per nm²", "fluorinated α-Al₂O₃(0001), with 10.2 F per nm²", "fluorinated α-Al₂O₃(0001), with 15.3 F per nm²", "fluorinated β-Ga₂O₃(010), with 11.6 F per nm²", "α-AlF₃(01-12) at its fivefold site", "α-AlF₃(01-12) at its sixfold site", "α-AlF₃(01-12) with one added AlF₃ unit", "β-ZrF₄(-111)", "β-ZrF₄(100)"], "about": "A model of a step in thermal atomic layer etching. Materials and reagents are varied systematically, so this pair needn't be a known or workable etch. A star marks what is bound to the surface. Each gas is the one written molecule, though some would condense or form dimers, as those of Al and Ga do strongly. Plane-wave PAW DFT on slabs in the DFT code, with no zero-point terms. A learned potential proposed the structures, r²SCAN+rVV10 converged them, and any other method is a single point on those. This sort missed our check against the temperatures at which chlorosilanes begin to exchange Cl for F on fluoride powders, which tests only an order. Over 14 cases, the path's highest point over the free reagent in r²SCAN+rVV10 put 16 of 22 like pairs (73%) in the measured order, where the mark was 75% and chance gives 50%. No other reagent or sort of surface was tested. Si(CH₃)₄, which doesn't react, lay above SiCl₄ on 5 of the 5 fluorides that have both values, where the mark was 5 of 6. No single step's measured barrier was found. RPBE has no dispersion term, so can put a state that dispersion binds, as it does a large adsorbed molecule, far too high. The methods' agreement is therefore also counted without it. A search with twice the effort and another seed led DFT to a highest saddle or a product over 0.1 eV lower in 8 of 28 repeated cases (by up to 1.19 eV), and to another sort of outcome in 3. On bare oxides alone, it found a lower one in 4 of 7. "}, {"for": ["amorphous SiO₂ with 4.1 F per nm²", "α-cristobalite SiO₂(101) with 4.9 F per nm²"], "about": "A model of a step in thermal atomic layer etching. Materials and reagents are varied systematically, so this pair needn't be a known or workable etch. A star marks what is bound to the surface. Each gas is the one written molecule, though some would condense or form dimers, as those of Al and Ga do strongly. Plane-wave PAW DFT on slabs in the DFT code, with no zero-point terms. A learned potential proposed the structures, r²SCAN+rVV10 converged them, and any other method is a single point on those. This sort missed our check against the temperatures at which chlorosilanes begin to exchange Cl for F on fluoride powders, which tests only an order. Over 14 cases, the path's highest point over the free reagent in r²SCAN+rVV10 put 16 of 22 like pairs (73%) in the measured order, where the mark was 75% and chance gives 50%. No other reagent or sort of surface was tested. Si(CH₃)₄, which doesn't react, lay above SiCl₄ on 5 of the 5 fluorides that have both values, where the mark was 5 of 6. No single step's measured barrier was found. RPBE has no dispersion term, so can put a state that dispersion binds, as it does a large adsorbed molecule, far too high. The methods' agreement is therefore also counted without it. A value “on a cluster” is a hybrid's on the slab, corrected to the named method on a cluster that is cut from it, and so isn't independent of that hybrid's. A search with twice the effort and another seed led DFT to a highest saddle or a product over 0.1 eV lower in 8 of 28 repeated cases (by up to 1.19 eV), and to another sort of outcome in 3. On bare oxides alone, it found a lower one in 4 of 7. "}], "members": [{"member": "GaF₃(01-12) at its fivefold site", "note": "F* + AlH(CH₃)₂ → H* + AlF(CH₃)₂. Its own record lists a doubt.", "r²SCAN+rVV10": -0.6, "HSE06-D3(BJ)": -0.69, "rev-vdW-DF2": -0.81, "RPBE": -0.96, "ωB97M-V": -0.59}, {"member": "HfF₄(100)", "note": "F* + AlH(CH₃)₂ → H* + AlF(CH₃)₂. The surface after is in the lowest form that was found with the ligand on that atom, and not the path's own.", "r²SCAN+rVV10": 0.33, "rev-vdW-DF2": 0.3, "HSE06-D3(BJ)": 0.26, "ωB97M-V": 0.27}, {"member": "InF₃(01-12)", "note": "F* + AlH(CH₃)₂ → H* + AlF(CH₃)₂.", "r²SCAN+rVV10": -0.66, "HSE06-D3(BJ)": -0.74, "rev-vdW-DF2": -0.86, "RPBE": -0.95, "ωB97M-V": -0.63}, {"member": "LaF₃(0001)", "note": "F* + AlH(CH₃)₂ → H* + AlF(CH₃)₂. The surface after is in the lowest form that was found with the ligand on that atom, and not the path's own. In that form, 1 H lies under the surface, and no way there was calculated. So that state's energy isn't that of binding on top.", "r²SCAN+rVV10": 0.35, "rev-vdW-DF2": 0.27, "RPBE": 0.03, "HSE06-D3(BJ)": 0.23, "ωB97M-V": 0.39}, {"member": "LiF(100)", "note": "F* + AlH(CH₃)₂ → H* + AlF(CH₃)₂. Once the gas had left, the ligand moved to another atom. Its own record lists a doubt.", "r²SCAN+rVV10": 0.71, "HSE06-D3(BJ)": 0.66, "rev-vdW-DF2": 0.67, "RPBE": 0.59, "ωB97M-V": 0.66}, {"member": "amorphous AlF₃", "note": "F* + AlH(CH₃)₂ → H* + AlF(CH₃)₂. Its own record lists a doubt.", "r²SCAN+rVV10": -0.14, "HSE06-D3(BJ)": -0.17, "rev-vdW-DF2": -0.22, "RPBE": -0.24, "ωB97M-V": -0.18}, {"member": "amorphous AlOF", "note": "F* + AlH(CH₃)₂ → H* + AlF(CH₃)₂. The surfaces before and after are each in the lowest form that was found with the ligand on that atom, and not the path's own. Any moves count from a rebuilt surface, 0.21 eV below the prepared one in r²SCAN+rVV10, in which the Al atom has 4 F and 2 O as neighbours. An O and an F have also traded sites about 5 Å from that atom, which gives 0.05 eV of that gain. Its own record lists a doubt.", "r²SCAN+rVV10": 0.02, "rev-vdW-DF2": -0.09, "RPBE": -0.14, "HSE06-D3(BJ)": -0.03, "ωB97M-V": -0.04}, {"member": "amorphous Al₂O₃ with 7.2 F per nm²", "note": "F* + AlH(CH₃)₂ → H* + AlF(CH₃)₂. It's on the prepared surface, which can rebuild to a lower form. Its own record lists a doubt.", "r²SCAN+rVV10": -0.14, "HSE06-D3(BJ)": -0.15, "rev-vdW-DF2": -0.2, "RPBE": -0.2, "ωB97M-V": -0.17}, {"member": "amorphous HfF₄", "note": "F* + AlH(CH₃)₂ → H* + AlF(CH₃)₂. The surface after is in the lowest form that was found with the ligand on that atom, and not the path's own. In that form, 1 H lies under the surface, and no way there was calculated. So that state's energy isn't that of binding on top. Its own record lists a doubt.", "r²SCAN+rVV10": 0.03, "rev-vdW-DF2": -0.08, "RPBE": -0.24, "HSE06-D3(BJ)": -0.09, "ωB97M-V": 0.04}, {"member": "amorphous HfO₂ with 6.7 F per nm²", "note": "F* + AlH(CH₃)₂ → H* + AlF(CH₃)₂. The whole face can rebuild to a lower form. The surfaces before and after are each in the lowest form that was found with the ligand on that atom, and not the path's own. In that form, 1 H lies under the surface, and no way there was calculated. So that state's energy isn't that of binding on top. Any moves count from a rebuilt surface, 0.21 eV below the prepared one in r²SCAN+rVV10, in which the Hf atom has 5 F and 1 O as neighbours. An O and an F beside that atom have traded sites. Its own record lists a doubt.", "r²SCAN+rVV10": 0.27, "rev-vdW-DF2": 0.16, "RPBE": -0.04, "HSE06-D3(BJ)": 0.13, "ωB97M-V": 0.26}, {"member": "amorphous SiO₂ with 4.1 F per nm²", "note": "F* + AlH(CH₃)₂ → H* + AlF(CH₃)₂. It's on the prepared surface, which can rebuild to a lower form. Its own record lists a doubt.", "r²SCAN+rVV10": -0.5, "CCSD(T) on a cluster": -0.5, "HSE06-D3(BJ)": -0.51, "rev-vdW-DF2": -0.57, "RPBE": -0.6, "ωB97M-V": -0.51}, {"member": "fluorinated bixbyite In₂O₃(111), with 3.4 F per nm²", "note": "F* + AlH(CH₃)₂ → H* + AlF(CH₃)₂. Its own record lists a doubt. ", "r²SCAN+rVV10": -0.29, "HSE06-D3(BJ)": -0.39, "rev-vdW-DF2": -0.43, "RPBE": -0.51, "ωB97M-V": -0.26}, {"member": "fluorinated monoclinic HfO₂(-111), with 18.3 F per nm²", "note": "F* + AlH(CH₃)₂ → H* + AlF(CH₃)₂. It's on the prepared surface, which can rebuild to a lower form. The surface after is in the lowest form that was found with the ligand on that atom, and not the path's own. Its own record lists a doubt.", "r²SCAN+rVV10": -0.04, "rev-vdW-DF2": -0.23, "RPBE": -0.54, "HSE06-D3(BJ)": -0.26, "ωB97M-V": -0.03}, {"member": "fluorinated monoclinic ZrO₂(-111), with 18.0 F per nm²", "note": "F* + AlH(CH₃)₂ → H* + AlF(CH₃)₂. It's on the prepared surface, which can rebuild to a lower form. The surface after is in the lowest form that was found with the ligand on that atom, and not the path's own. Its own record lists a doubt.", "r²SCAN+rVV10": -0.02, "rev-vdW-DF2": -0.2, "RPBE": -0.51, "HSE06-D3(BJ)": -0.24, "ωB97M-V": -0.01}, {"member": "fluorinated wurtzite ZnO(10-10), with 11.9 F per nm²", "note": "F* + AlH(CH₃)₂ → H* + AlF(CH₃)₂. It's on the prepared surface, which can rebuild to a lower form. The surface after is in the lowest form that was found with the ligand on that atom, and not the path's own. In that form the metal atom has moved by 4.3 Å, and the value includes that. In that form, 1 of the surface's own O has changed site. That state's energy includes this, on which the methods can differ much. Its own record lists a doubt.", "r²SCAN+rVV10": -1.11, "rev-vdW-DF2": -1.12, "RPBE": -1.28, "HSE06-D3(BJ)": -1.09, "ωB97M-V": -1.03}, {"member": "fluorinated α-Al₂O₃(0001), with 10.2 F per nm²", "note": "F* + AlH(CH₃)₂ → H* + AlF(CH₃)₂. It's on the prepared surface, which can rebuild to a lower form. Its own record lists a doubt.", "r²SCAN+rVV10": -0.23, "HSE06-D3(BJ)": -0.23, "rev-vdW-DF2": -0.29, "ωB97M-V": -0.26}, {"member": "fluorinated α-Al₂O₃(0001), with 15.3 F per nm²", "note": "F* + AlH(CH₃)₂ → H* + AlF(CH₃)₂. Its own record lists a doubt.", "HSE06-D3(BJ)": 0.14, "rev-vdW-DF2": 0.1, "RPBE": -0.09, "ωB97M-V": 0.24}, {"member": "fluorinated β-Ga₂O₃(010), with 11.6 F per nm²", "note": "F* + AlH(CH₃)₂ → H* + AlF(CH₃)₂. It's on the prepared surface, which can rebuild to a lower form.", "r²SCAN+rVV10": -1.05, "HSE06-D3(BJ)": -1.29, "rev-vdW-DF2": -1.29, "RPBE": -1.62}, {"member": "α-AlF₃(01-12) at its fivefold site", "note": "F* + AlH(CH₃)₂ → H* + AlF(CH₃)₂. Its own record lists a doubt.", "r²SCAN+rVV10": 0.42, "HSE06-D3(BJ)": 0.32, "RPBE": 0.07, "ωB97M-V": 0.41}, {"member": "α-AlF₃(01-12) at its sixfold site", "note": "F* + AlH(CH₃)₂ → H* + AlF(CH₃)₂. Its own record lists a doubt.", "r²SCAN+rVV10": 0.02, "HSE06-D3(BJ)": -0.02, "rev-vdW-DF2": -0.08, "RPBE": -0.11, "ωB97M-V": -0.01}, {"member": "α-AlF₃(01-12) with one added AlF₃ unit", "note": "F* + AlH(CH₃)₂ → H* + AlF(CH₃)₂. Its own record lists a doubt.", "r²SCAN+rVV10": -0.2, "HSE06-D3(BJ)": -0.22, "RPBE": -0.29, "ωB97M-V": -0.24}, {"member": "α-cristobalite SiO₂(101) with 4.9 F per nm²", "note": "F* + AlH(CH₃)₂ → H* + AlF(CH₃)₂.", "r²SCAN+rVV10": -0.49, "CCSD(T) on a cluster": -0.5, "HSE06-D3(BJ)": -0.51, "rev-vdW-DF2": -0.57, "RPBE": -0.6, "ωB97M-V": -0.51}, {"member": "β-ZrF₄(-111)", "note": "F* + AlH(CH₃)₂ → H* + AlF(CH₃)₂. The surface after is in the lowest form that was found with the ligand on that atom, and not the path's own. In that form the metal atom has moved by 3.0 Å, and the value includes that. In that form, 1 H lies under the surface, and no way there was calculated. So that state's energy isn't that of binding on top. Its own record lists a doubt.", "r²SCAN+rVV10": 0.36, "rev-vdW-DF2": 0.3, "HSE06-D3(BJ)": 0.3, "ωB97M-V": 0.48}, {"member": "β-ZrF₄(100)", "note": "F* + AlH(CH₃)₂ → H* + AlF(CH₃)₂. The surface after is in the lowest form that was found with the ligand on that atom, and not the path's own. In that form, 1 H lies under the surface, and no way there was calculated. So that state's energy isn't that of binding on top. Its own record lists a doubt.", "r²SCAN+rVV10": 0.35, "rev-vdW-DF2": 0.24, "RPBE": 0.08, "HSE06-D3(BJ)": 0.26, "ωB97M-V": 0.36}]}]}